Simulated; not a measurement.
{"formula": "Ba4Pd3Au", "space_group": "Pmm2", "property": "Bader charges", "method": {"name": "r²SCAN, with Bader's analysis of the density", "program": "our DFT code", "known_error": "In our tests on over 100 crystals, our DFT code's and VASP's mean charges of an element differed by 0.01 e in the median, and by about 0.3 e at most, in perchlorates, where our DFT code's match a calculation with all the electrons."}, "notes": ["Sites are numbered by element in the order of the structure's list, and are given only where an element's atoms differ by 0.05 e or more.", "A Bader charge is not an oxidation state: in a salt it's usually smaller, and in an alloy it also counts how the atoms share the space.", "Our own script averages the atoms' charges, and gives any maximum of the density on a bond between two like atoms of a non-metal or metalloid to those atoms.", "Electrons between the atoms, as in an electride, count as an atom's unless the density has a maximum there.", "The values leave out spin–orbit coupling."], "structure": {"cell": {"a": 4.433, "b": 4.766, "c": 11.913}, "sites": [["Ba", "1a", 0, 0, 0], ["Ba", "1b", 0, 0.5, 0.2825], ["Ba", "1c", 0.5, 0, 0.5047], ["Ba", "1d", 0.5, 0.5, 0.7692], ["Pd", "1a", 0, 0, 0.7109], ["Pd", "1b", 0, 0.5, 0.5658], ["Pd", "1c", 0.5, 0, 0.2086], ["Au", "1d", 0.5, 0.5, 0.0675]], "relaxed_in": "r²SCAN", "starting_structure": "a calculated one from the Alexandria database"}, "values": {"mean_charges_e": {"Ba": 1.17, "Pd": -1.18, "Au": -1.15}, "charges_of_unlike_sites_e": {"Ba1": 1.2, "Ba2": 1.17, "Ba3": 1.15, "Ba4": 1.16, "Pd1": -1.2, "Pd2": -1.2, "Pd3": -1.12}, "mean_basin_volumes_Å3": {"Ba": 29.5, "Pd": 32.9, "Au": 35.0}}, "ground_state": {"method": "r²SCAN", "program": "our DFT code", "energy_above_hull_meV_per_atom": 3, "magnetic_order": "none"}, "run_times": {"this_property": ["Our DFT code, r²SCAN single point with Bader charges (8 atoms, 336 k-points): 54 s on 4 vCPUs (AMD EPYC)."]}}